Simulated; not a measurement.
{"formula": "InGa2F9", "space_group": "P321", "property": "lattice thermal conductivity", "of": {"temperature_K": 300}, "method": {"name": "the phonons' Boltzmann equation with three-phonon, four-phonon and isotope scattering, and wave-like tunnelling between branches, on forces from r²SCAN", "program": "The DFT code, phono3py 4.13 and FourPhonon 1.3, with our own scripts for the force constants", "known_error": "In our test of r²SCAN near 300 K on 44 crystals that are bonded in three dimensions, it lay typically 13% above single crystals' measured values and 50% above polycrystals', and one in ten was off by a factor of 2."}, "notes": ["In and Ga are ordered here on sites with like surroundings, over which a real sample may mix them at random. The conductivity is the ordered model's. Scattering by disorder is left out, so the disordered alloy's may be several times lower, above all where it mixes unlike masses.", "The conductivity is a mean over directions, for the perfect lattice as it is at 0 K, whether or not that survives to this temperature.", "The force constants were fitted to the forces in 118 randomly displaced supercells, with Born charges found by perturbation theory with r²SCAN.", "The strongest bonds set the cubic forces' share, which says little of a loosely held atom.", "The carriers' medians are weighted by the heat that each mode carries, and that of the free path needn't be the product of the other two. These medians follow whichever modes still carry the heat, so more scattering can raise them.", "Branches are counted from the lowest at each wavevector.", "The phonons' mesh has 847 wavevectors, and a listed mode's share of the heat is that of all its equivalent wavevectors together. The modes nearest Γ also stand for the longer waves that the mesh misses, so their shares, and those of the lowest frequencies, depend on the mesh.", "Tunnelling between branches is in the conductivity, and is left out of the shares of the heat and of the medians.", "An element's sites are numbered in the order in which the structure lists them.", "Wavevectors q are in the reciprocal axes of the conventional cell.", "The remaining notes are on the crystal's structure and ground state.", "The gap of a halide in r²SCAN is typically 25 to 35% too narrow, by our tests."], "structure": {"cell": {"a": 5.001, "c": 7.007}, "sites": [["In", "1a", 0, 0, 0], ["Ga", "2d", "1/3", "2/3", 0.3469], ["F", "3f", 0.6174, 0, 0.5], ["F", "6g", 0.0504, 0.3457, 0.1871]], "relaxed_in": "r²SCAN", "starting_structure": "a calculated one, made by putting other elements into a structure from the Materials Project or the Crystallography Open Database and relaxing it with the learned potential PET-OMat"}, "values": {"conductivity_W_per_m_K": 4.0, "conductivity_by_axis_W_per_m_K": {"a": 3.1, "b": 3.1, "c": 6.0}, "isotopically_pure_conductivity_W_per_m_K": 4.0, "conductivity_in_100_nm_grains_W_per_m_K": 3.1, "conductivity_by_axis_within_one_100_nm_grain_W_per_m_K": {"a": 2.5, "b": 2.5, "c": 4.3}, "frequency_below_which_heat_is_carried_in_100_nm_grains_cm-1": {"50%": 64, "90%": 267}, "percent_of_heat_by_the_lowest_three_branches_in_100_nm_grains": 70, "lattice_thermal_diffusivity_mm2_per_s": 1.5, "isochoric_heat_capacity_MJ_per_m3_K": 2.7, "heat_carriers": {"median_free_path_nm": 18, "median_speed_km_per_s": 2.8, "median_lifetime_ps": 6.7, "percent_of_heat_capacity_that_carries_half_the_heat": 1.0}, "frequency_below_which_heat_is_carried_cm-1": {"50%": 53, "90%": 209}, "percent_of_heat_by_frequency_cm-1": {"0 to 50": 45, "50 to 100": 36, "100 to 150": 6, "150 to 200": 2, "200 to 250": 2, "250 to 300": 2, "300 to 350": 1, "over 350": 5}, "percent_of_heat_by_branch": {"1": 24, "2": 33, "3": 20, "4": 4, "5": 2, "6": 2, "7 to 36": 14}, "modes_that_carry_the_most_heat": [{"branch": 2, "at": "q = (1/11, 0, 0)", "equivalent_wavevectors": 6, "frequency_cm-1": 20, "speed_km_per_s": 3.5, "lifetime_ps": 46, "percent_of_heat": 5.5}, {"branch": 2, "at": "q = (0, 1/11, 1/7)", "equivalent_wavevectors": 6, "frequency_cm-1": 26, "speed_km_per_s": 3.6, "lifetime_ps": 37, "percent_of_heat": 4.2}, {"branch": 1, "at": "q = (1/11, 0, 0)", "equivalent_wavevectors": 6, "frequency_cm-1": 18, "speed_km_per_s": 3.5, "lifetime_ps": 36, "percent_of_heat": 4.2}, {"branch": 3, "at": "q = (1/11, 0, 0)", "equivalent_wavevectors": 6, "frequency_cm-1": 29, "speed_km_per_s": 4.8, "lifetime_ps": 16, "percent_of_heat": 3.7}, {"branch": 3, "at": "q = (0, 0, 1/7)", "equivalent_wavevectors": 2, "frequency_cm-1": 38, "speed_km_per_s": 5.5, "lifetime_ps": 35, "percent_of_heat": 3.7}, {"branch": 3, "at": "q = (1/11, 0, 1/7)", "equivalent_wavevectors": 6, "frequency_cm-1": 47, "speed_km_per_s": 4.8, "lifetime_ps": 12, "percent_of_heat": 2.5}, {"branch": 2, "at": "q = (1/11, 1/11, 1/7)", "equivalent_wavevectors": 12, "frequency_cm-1": 37, "speed_km_per_s": 3.5, "lifetime_ps": 14, "percent_of_heat": 2.4}, {"branch": 1, "at": "q = (1/11, 1/11, 1/7)", "equivalent_wavevectors": 12, "frequency_cm-1": 31, "speed_km_per_s": 2.8, "lifetime_ps": 14, "percent_of_heat": 1.5}], "heat_capacity_weighted_anharmonic_linewidth_percent_of_frequency": 2.9, "cubic_forces_at_classical_thermal_displacements_percent_of_harmonic": 19, "four_phonon_percent_of_heat_carrying_phonons_scattering": 11, "tunnelling_percent_of_conductivity": 11}, "ground_state": {"method": "r²SCAN", "program": "dft", "energy_above_hull_meV_per_atom": 25, "magnetic_order": "none"}, "notes_on_the_results": {"notes": ["The conductivity would be 12% higher without four-phonon scattering, and 1% lower in the relaxation-time approximation.", "Our own correction for the longest sound waves, which phono3py's mesh samples poorly, gives 11% of the conductivity.", "The grains' walls are taken to scatter every phonon. The conductivity in grains includes 0.45 W/(m K) of tunnelling, which was calculated again with the walls' scattering added to the modes' widths. The values by axis within one grain include tunnelling.", "Tunnelling isn't calculated again for the mean values without four-phonon scattering and with one isotope of each element, but is held at 0.45 W/(m K).", "By the fitted force constants, the lowest optical mode at Γ is 93 cm⁻¹, with 87% of its kinetic energy on F (84% on F2); and the lowest mode of the waves that double the cell, at A, is 51 cm⁻¹, moving the atoms mostly perpendicular to c, with 69% of its kinetic energy on F (66% on F2), 17% on In and 14% on Ga. A mode can be low because its atoms are heavy, so these shares needn't show which atom is held most loosely.", "A separate calculation of its harmonic spectrum, by frozen waves, found no imaginary mode at its own wavevectors."]}, "run_times": {"this_property": ["Drawing of randomly displaced supercells: 2 s on 4 vCPUs (AMD EPYC).", "r²SCAN single point, 74 runs: from 11 s (36 atoms, 6 k-points) to 23 s (48 atoms, 2×2×2 k-mesh) on 4 vCPUs (AMD EPYC), summing to 19 min.", "r²SCAN single point, 48 runs (60 atoms): from 7 s (6 k-points) to 11 s (2×2×2 k-mesh) on 16 vCPUs (AMD EPYC), summing to 7.0 min.", "r²SCAN DFPT permittivity and Born charges with their ground state (12 atoms, 72 k-points, further k-points of its own for the field's response): 9 s on 16 vCPUs (AMD EPYC).", "phono3py and FourPhonon, phonon Boltzmann transport with three-phonon scattering and randomly sampled four-phonon processes, after a fit of force constants to given forces (12 atoms, 847 three-phonon q-points): 5.8 min on 16 vCPUs (AMD EPYC).", "Together these used 4.8 vCPU-hours."]}}